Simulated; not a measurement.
{"formula": "Bi2ZnB2O7", "space_group": "Pba2", "property": "the elastic constants, and the bulk, shear and Young's moduli", "method": {"name": "small strains, starting from the crystal as relaxed in AM05", "program": "VASP 6.6.1", "run_in": "AM05", "as_run": ["VASP strained the relaxed crystal, in AM05."], "in_general": "The cell is strained slightly along each independent direction, its atoms are relaxed, and the elastic constants are read from the stresses, in the ground state's own method and magnetic order. The moduli are Hill's means for a dense polycrystal at 0 K. They say how a perfect crystal gives at first, and nothing of when it yields or breaks. Our DFT code, VASP or ABINIT gives the forces and stresses, and our own scripts fit the constants to them. Outside our DFT code they also relax the atoms, and they correct VASP's stress for its cutoff."}, "notes": ["VASP strained the relaxed crystal, in AM05."], "structure": {"cell": {"a": 10.829, "b": 11.003, "c": 4.907}, "sites": [["Bi", "4c", 0.0157, 0.1866, 0], ["Bi", "4c", 0.1787, 0.5321, -0.0039], ["Zn", "4c", 0.2423, 0.2591, 0.5092], ["B", "4c", 0.0135, 0.6277, 0.4522], ["B", "4c", 0.1163, 0.9794, 0.4982], ["O", "2a", 0, 0, 0.6215], ["O", "2b", 0, 0.5, 0.3608], ["O", "4c", 0.0198, 0.6411, 0.7483], ["O", "4c", 0.0889, 0.2994, 0.3275], ["O", "4c", 0.1283, 0.6746, 0.3096], ["O", "4c", 0.1358, 0.0209, 0.2413], ["O", "4c", 0.1972, 0.9142, 0.6505], ["O", "4c", 0.1999, 0.1729, 0.8378]], "relaxed_in": "AM05", "starting_structure": "a measured one from the Crystallography Open Database"}, "values": {"bulk_modulus_in_GPa": 94, "shear_modulus_in_GPa": 47, "Young's_modulus_in_GPa": 120}, "notes_on_the_results": {"notes": ["Elastic constants in GPa (atoms relaxed under strains of about 1%, x along a and y in the plane of a and b): C₁₁ = 163, C₁₂ = 57.8, C₁₃ = 61.4, C₂₂ = 126, C₂₃ = 79.3, C₃₃ = 167, C₄₄ = 53.7, C₅₅ = 53.4, C₆₆ = 46.1.", "A polycrystal, by Hill's mean: bulk modulus 93.9 GPa, shear modulus 46.8 GPa, Young's modulus 120 GPa, Poisson's ratio 0.29."]}, "run_times": {"this_calculation": ["The learned potential PET-OMat, finite-difference Hessian to precondition DFT's relaxation, 7 runs (48 atoms): 15 to 38 s each on 4 vCPUs (AMD EPYC), summing to 3.8 min.", "VASP, AM05 relaxation in a fixed cell for the elastic constants, 7 runs (48 atoms, 32 k-points): from 16 min to 33 min (both of those: 5 steps) on 32 vCPUs, summing to 2.8 h.", "Together these used 88 vCPU-hours."]}}